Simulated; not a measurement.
{"formula": "Sc2MgN", "space_group": "P6_3/mmc", "property": "electron–phonon coupling and superconductivity", "method": {"name": "An attempt at harmonic phonons and their coupling to the electrons by linear response in r²SCAN, without spin–orbit coupling, and then at the isotropic Eliashberg equations, with an assumed μ* of 0.13, the conventional value (arXiv:cond-mat/9604124), which we take at the phonons' root mean square energy", "program": "dft", "known_error": "In our tests on 39 superconductors it gave 0.3 to 5.5 times the measured transition temperature, and typically 1.3 times, on 20 its λ was typically 1.5 times the value inferred from experiment, and a few metals that hardly superconduct, or don't, got transitions of up to 12 K."}, "caution": "Some of these results are doubtful; see the notes after them.", "structure": {"cell": {"a": 3.217, "c": 15.913}, "sites": [["Sc", "4f", "1/3", "2/3", 0.5759], ["Mg", "2c", "1/3", "2/3", 0.25], ["N", "2a", 0, 0, 0]], "relaxed_in": "r²SCAN", "starting_structure": "a calculated one, made by putting other elements into a structure from the Materials Project or the Crystallography Open Database and relaxing it with the learned potential PET-OMat"}, "values": {"electron_phonon_coupling_lambda": null, "superconducting_temperature_K": null}, "ground_state": {"method": "r²SCAN", "program": "dft", "energy_above_hull_meV_per_atom": 48, "magnetic_order": "antiferromagnetic"}, "notes_on_the_results": {"notes": ["No value is given. The ground state has moments, which a run in PBEsol didn't keep, and this calculation is of the crystal without them.", "The run's numbers follow all the same. They may be far off.", "The DFT code relaxed the crystal again in r²SCAN, where its volume is 0.1% larger. Linear response gave its harmonic phonons and their coupling to the electrons, on a mesh that stands for a supercell 13 Å wide. The electrons' smearing of 0.4 eV, with which the phonons were calculated, can hide a weak charge-density wave. For the sums over the Fermi surface, the phonons and their coupling were interpolated onto a much denser mesh.", "Coupling: λ = 0.41, with 1.17 states per eV per atom at r²SCAN's Fermi level. The density of states is averaged over much less than 0.1 eV, and a mean over that range differs from it. The phonons that couple have a logarithmic mean of 25.1 meV and a root mean square of 32.3 meV, so λ⟨ω²⟩ = 429 meV². That product goes inversely as the mass of the atoms that move, so it weighs light atoms most, and compares the strength of scattering only between crystals of like masses. The highest phonon is 60.9 meV.", "Phonons under 26.1 meV give half of λ. By wavevector, the 44% of the zone that couples most strongly gives half. The three lowest of the 24 branches give 19%. By the atoms that move, Sc gives 0.23, Mg gives 0.11 and N gives 0.07.", "Transition: the isotropic Eliashberg equations give 0.55 K with an assumed repulsion of μ* = 0.13 at the phonons' root mean square energy, 1.3 K with 0.10 and 0.19 K with 0.16. McMillan's formula gives 0.67 K, and Allen and Dynes's 0.68 K.", "The anisotropic equations, which let the gap vary over the Fermi surface as it can in a clean crystal, and follow the density of states away from the Fermi level, give 1.4 K. At a quarter of that temperature, the middle 90% of the states at the Fermi level have gaps of 0.09 to 0.27 meV, a spread of 105% of their mean.", "The coupling makes the electrons 1 + λ = 1.41 times as heavy, and with that their heat capacity over the temperature is γ = 15.53 mJ/(mol K²) per formula unit. The bands alone give a plasma energy of E = 3.9 eV and a Fermi speed of v = 0.30 × 10⁶ m/s, in the mean over directions. Without defects, the London penetration depth is then ħc√(1 + λ)/E = 60 nm. Mitrović's fit gives a superconducting gap of Δ = 0.0839 meV for the isotropic transition, and so a coherence length of ħv/(πΔ(1 + λ)) = 532 nm.", "With an eighth of the points on the mesh for the Fermi surface, λ comes out within 1%, and the transition within 0.1 K. The full mesh's density of states is within 3% of the converged one. The phonons' own mesh wasn't refined. At q = (0, 0, 0.5) and q = (0.5, 0, 0.5) in the reciprocal axes of the cell that is given, where a distortion would double the primitive cell, the phonons are merely interpolated, so an instability there could be missed.", "The Fermi level lies on a narrow peak, where the density of states is 34% above its mean over about 0.2 eV either way. The smeared phonons don't feel that peak, and scattering would wash it out, so λ may be too high. Spin fluctuations are left out, and if they are strong here they would lower the transition, or remove it.", "The remaining notes are on the crystal's structure and ground state.", "DFT often gives a metal weak moments that the real one lacks, so this one's may not be real."]}, "run_times": {"this_property": ["r²SCAN single point, 2 runs (8 atoms): 6 s (98 k-points) and 15 s (900 k-points) on 4 vCPUs (Intel Xeon).", "r²SCAN relaxation (8 atoms, 432 k-points, 4 steps): 14 s on 4 vCPUs (Intel Xeon).", "r²SCAN DFPT electron–phonon coupling with its ground state, Boltzmann resistivity and Eliashberg equations (8 atoms, 432 k-points, 16-point q-mesh, 8,192-point fine k- and q-mesh): 15 min on 60 vCPUs (Intel Xeon).", "Together these used 15 vCPU-hours."]}}